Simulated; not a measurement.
{"formula": "Ca2MnCrN4", "space_group": "Pmmn", "property": "lattice thermal conductivity", "of": {"temperature_K": 300}, "method": {"name": "harmonic phonons by finite displacements in r²SCAN", "program": "Our DFT code for the forces and phonopy 4.13 for the interpolation, with our own scripts for the force constants and sums", "known_error": "In our tests of r²SCAN, 11 of 136 crystals with a measured structure had an imaginary mode, and in 7 crystals whose lowest mode was at 20i to 73i cm⁻¹, VASP's lay within 9 cm⁻¹ of it."}, "notes": ["The electrons are smeared by 0.15 eV, which weakens any anomaly that comes from the Fermi surface.", "The k-points can move a metal's low modes far: in our tests a denser mesh raised one by half in one metal, and made a large imaginary one real in another.", "Wavevectors q are in the reciprocal axes of the conventional cell.", "The remaining notes are on the crystal's structure and ground state.", "r²SCAN can give a metal moments that are too large, or that the real one lacks, and can choose the wrong order."], "caution": "The crystal's structure or ground state is in some doubt; see the notes after the results.", "structure": {"origin_choice": 2, "cell": {"a": 5.526, "b": 6.746, "c": 5.696}, "sites": [["Ca", "4e", 0.25, 0.497, 0.2302], ["Mn", "2a", 0.25, 0.25, 0.7675], ["Cr", "2b", 0.25, 0.75, 0.7974], ["N", "4e", 0.25, 0.5273, 0.6423], ["N", "4f", -0.0051, 0.25, 1.0107]], "relaxed_in": "r²SCAN", "starting_structure": "a calculated one from the Alexandria database"}, "values": {"conductivity_W_per_m_K": null}, "ground_state": {"method": "r²SCAN", "program": "our DFT code", "energy_above_hull_meV_per_atom": 81, "magnetic_order": "antiferromagnetic"}, "notes_on_the_results": {"notes": ["No conductivity was calculated, since the Boltzmann equation needs every phonon to be real.", "There are imaginary modes at 1 of the 8 wavevectors that were calculated. The lowest calculated mode is 48i cm⁻¹ at q = (0, 0, 1/2). It has 30% of its kinetic energy on Ca, 25% on N, 25% on Mn and 21% on Cr, and moves the atoms mostly along b. So in r²SCAN the crystal would distort at 0 K, but that functional can invent such a mode in a magnetic metal. In our test it gave a stable ferromagnet (hcp Co) a mode of about 250i cm⁻¹ in two codes, where PBEsol has a real one at 266 cm⁻¹.", "The remaining notes are on the crystal's structure and ground state.", "The ground state's bands, in r²SCAN, touch or overlap only slightly, and that functional can close a real gap."]}, "run_times": {"this_property": ["Our DFT code, r²SCAN single point, 76 runs (spin-polarised): from 25 s (16 atoms, 256 k-points) to 10 min (32 atoms, 384 k-points) on 16 vCPUs, summing to 3.4 h.", "phonopy, phonon spectrum and thermal properties from given force constants (16 atoms): 2 s on 4 vCPUs (AMD EPYC).", "phonopy, phonon density of states from given force constants (16 atoms): 1 s on 4 vCPUs (AMD EPYC).", "Together these used 54 vCPU-hours."]}}